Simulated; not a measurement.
{"formula": "MnCoZn2", "space_group": "I4/mmm", "property": "magnetic moments under pressure", "method": {"name": "r²SCAN, from cells of slightly less and more volume with the shape and atoms relaxed, at 0 K", "program": "dft", "known_error": "In our tests of r²SCAN on three strongly magnetic metals, the net moment's fall with pressure was within 12% of the measured one in two of them, but three times too small in YFe₂, and in 29 crystals whose d ln m/d ln V was 1 or more, another meta-GGA found no magnetic order in half, and typically differed by a factor of two in the rest."}, "notes": ["The remaining notes are on the crystal's structure and ground state.", "r²SCAN puts the magnetic metals Cr, Fe and Co too low in energy beside many of their compounds, so one that has been made can seem unstable, most of all where that element is among its competing phases.", "r²SCAN can give a metal moments that are too large, or that the real one lacks, and can choose the wrong order."], "structure": {"cell": {"a": 4.198, "c": 11.633}, "sites": [["Mn", "4e", 0, 0, 0.1346], ["Co", "4d", 0, 0.5, 0.25], ["Zn", "4c", 0, 0.5, 0], ["Zn", "4e", 0, 0, 0.364]], "relaxed_in": "r²SCAN", "starting_structure": "a calculated one from the Alexandria database"}, "values": {"log_moment_slope_with_log_volume": 0.59, "hydrostatic_bulk_modulus_GPa": 118}, "ground_state": {"method": "r²SCAN", "program": "dft", "energy_above_hull_meV_per_atom": 10, "magnetic_order": "antiferromagnetic"}, "notes_on_the_results": {"notes": ["With 2% less and more volume (steps of 0.02 in ln V), and the shape and atoms relaxed, in the same magnetic order, the pressure changes by +2.49 and −2.23 GPa, which is a bulk modulus of 118 GPa. Each 1% of volume changes a by 0.31% and c by 0.38%.", "The integral of the spin density's size, which is 1.38 μB per atom, changes by −1.18% when squeezed and by +1.17% when stretched, so d ln m/d ln V is 0.59.", "The remaining notes are on the crystal's structure and ground state.", "The crystal lies 10 meV per atom above another structure of this formula, one from Alexandria in space group I4/mmm too but with its atoms arranged differently."]}, "run_times": {"this_property": ["r²SCAN relaxation in a fixed cell, 5 runs (16 atoms, 432 k-points, spin-polarised): from 27 s (1 step) to 46 s (3 steps) on 16 vCPUs (Intel Xeon), summing to 3.2 min."]}}